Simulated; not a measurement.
{"formula": "AgBiO(SeO4)", "space_group": "C2/c", "property": "Bader charges", "method": {"name": "r²SCAN, with Bader's analysis of the density", "program": "our DFT code", "known_error": "In our tests on over 100 crystals, our DFT code's and VASP's mean charges of an element differed by 0.01 e in the median, and by about 0.3 e at most, in perchlorates, where our DFT code's match a calculation with all the electrons."}, "notes": ["Sites are numbered by element in the order of the structure's list, and are given only where an element's atoms differ by 0.05 e or more.", "A Bader charge is not an oxidation state: in a salt it's usually smaller, and in an alloy it also counts how the atoms share the space.", "Our own script averages the atoms' charges, and gives any maximum of the density on a bond between two like atoms of a non-metal or metalloid to those atoms.", "The values leave out spin–orbit coupling.", "The remaining notes are on the crystal's structure and ground state.", "r²SCAN puts Cu's and Ag's filled d levels too high, so such a compound's gap is typically 0.8 to 1.5 eV too narrow, and can close.", "With spin–orbit coupling a gap in r²SCAN is usually too narrow, so it needn't be nearer the real one than the gap without."], "values": {"mean_charges_e": {"Ag": 0.68, "Bi": 2.06, "Se": 2.92, "O": -1.13}, "charges_of_unlike_sites_e": {"O1": -1.19, "O2": -1.12, "O3": -1.12}, "mean_basin_volumes_Å3": {"Ag": 22.8, "Bi": 18.6, "Se": 8.8, "O": 16.6}}, "structure": {"cell": {"a": 7.88, "b": 9.309, "c": 8.141, "beta": 116.94}, "sites": [["Ag", "4e", 0, 0.323, 0.25], ["Bi", "4a", 0, 0, 0], ["Se", "4e", 0, 0.6623, 0.25], ["O", "4e", 0, 0.0947, 0.25], ["O", "8f", 0.0931, 0.2374, 0.6445], ["O", "8f", 0.1621, 0.4478, 0.9007]], "relaxed_in": "r²SCAN", "starting_structure": "a calculated one from the Alexandria database"}, "ground_state": {"method": "r²SCAN", "program": "our DFT code", "energy_above_hull_meV_per_atom": 126, "magnetic_order": "none"}, "run_times": {"this_property": ["Our DFT code, r²SCAN single point with Bader charges (16 atoms, 144 k-points): 10 s on 16 vCPUs (AMD EPYC)."]}}